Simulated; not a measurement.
{"formula": "CsNpVI6", "space_group": "P312", "property": "effective masses", "method": {"name": "r²SCAN+U+rVV10 without spin–orbit coupling or phonons, as the bare bands' conductivity masses, averaged over each edge's carriers at 300 K", "program": "The DFT code and BoltzTraP2 26.3.1"}, "notes": ["A carrier's mass is the harmonic mean over directions.", "The distance to the next band is the least at one k-point, among the states within 0.1 eV of the edge.", "A density-of-states mass is that of one band with both spins which would hold as many carriers.", "Spin–orbit coupling splits a degenerate valence top, and can make the holes' density-of-states mass lighter.", "The moments are held in their order, which a real crystal may have lost at 300 K. Another order, even of nearly the same energy, can halve or double a heavy mass.", "Values are capped at 50 mₑ. A heavier mass is only rough, and the interpolation's noise can make it far too light.", "These masses can depend strongly on the U, and with the same U two codes differed by a quarter in one of our tests. Real carriers in such a crystal may hop as small polarons, which are left out.", "In reality an actinide's 5f bands are much changed by spin–orbit coupling and by correlation, which are left out, so the figures for any edge that is made of them are only a rough guide.", "Coordinates of k are in the reciprocal axes of the conventional cell.", "The remaining notes are on the crystal's structure and ground state.", "A partly filled 5f shell has several states in r²SCAN, and a calculation can end in one that is up to 0.1 eV per atom above the lowest, with another gap and another ranking of the magnetic orders.", "The ground state's moments on neptunium are the spins alone, without the orbital moments that spin–orbit coupling brings. The real moments on neptunium, and their order, may be quite different, or they may vanish.", "r²SCAN puts the filled 5f levels of neptunium too high and the empty ones too low, so the real gap may be much wider than r²SCAN's, as it was by 1.5 to 2 eV in our tests of three dioxides.", "The ground state leaves out spin–orbit coupling, which may narrow its gap.", "r²SCAN+U+rVV10 can choose the wrong magnetic order, or give one to a crystal that really has none."], "caution": "Some of these results are doubtful; see the notes after them.", "structure": {"cell": {"a": 7.665, "c": 8.576}, "sites": [["Cs", "1a", 0, 0, 0], ["Np", "1d", "1/3", "2/3", 0.5], ["V", "1f", "2/3", "1/3", 0.5], ["I", "6l", 0.3696, 0.0238, 0.6983]], "relaxed_in": "r²SCAN+U+rVV10 (U = 1 eV on V)", "starting_structure": "a calculated one from the Alexandria database"}, "values": {"electron_mass_mₑ": "over 50", "electron_masses_by_direction_mₑ": {"in the ab plane": "over 50", "along c": "over 50"}, "electron_density_of_states_mass_mₑ": 21, "effective_density_of_conduction_states_at_300_K_per_cm3": 2.4e+21, "conduction_bottom_at": "near k = (0.36, 0.29, 0.06)", "distance_to_the_next_conduction_band_of_its_spin_eV": 0.0, "distance_to_the_conduction_bottom_of_the_other_spin_eV": 0.66, "hole_mass_mₑ": 6.1, "hole_masses_by_direction_mₑ": {"in the ab plane": 4.0, "along c": "over 50"}, "hole_density_of_states_mass_mₑ": 5.3, "effective_density_of_valence_states_at_300_K_per_cm3": 3.1e+20, "valence_top_at": "Γ", "distance_to_the_next_valence_band_of_its_spin_eV": 0.0, "distance_to_the_valence_top_of_the_other_spin_eV": 0.39}, "ground_state": {"method": "r²SCAN+U+rVV10", "program": "dft", "energy_above_hull_meV_per_atom": 70, "magnetic_order": "ferrimagnetic"}, "notes_on_the_results": {"notes": ["Electrons, whose edge lies at a point near k = (0.36, 0.29, 0.06): 230 mₑ in the ab plane and 540 along c, with a harmonic mean of 280. Their density-of-states mass, that of one band with both spins which would hold as many carriers as all their valleys do, is 21.1 mₑ. At the edge's own wavevector, the next band of its spin lies 0.02 eV higher. Among the states within 0.1 eV of the edge, that vertical distance falls to zero. The other spin's edge lies about 0.66 eV higher.", "Holes, whose edge lies at Γ: 4.05 mₑ in the ab plane and 390 along c, with a harmonic mean of 6.05. Their density-of-states mass, that of one band with both spins which would hold as many carriers as all their valleys do, is 5.30 mₑ. Two bands of one spin meet at the edge, to within 5 meV. The other spin's edge lies about 0.39 eV lower.", "HSE06 puts the conduction bottom at M, so the electrons' masses may differ from these.", "The gap of these bands, 1.85 eV, is well under HSE06's, 3.51, so their edges may be other states than the real ones, or have other shapes.", "The remaining notes are on the crystal's structure and ground state.", "A further run with spin–orbit coupling ended with markedly other moments than the ground state's, which may or may not be the coupling's doing."], "on_the_method": {"known_error": "We have no test on magnets or on bands as narrow as its electrons' and holes', whose masses depend strongly on the functional and the U, and whose real carriers often hop as small polarons."}}, "run_times": {"this_property": ["r²SCAN+U+rVV10 single point with band energies, 6 runs (9 atoms, 5×5×5 k-mesh, spin-polarised): from 41 s (bands at 24 k-points) to 8.2 min (bands at 320 k-points) on 16 vCPUs, summing to 21 min.", "BoltzTraP2, band interpolation and Boltzmann transport (9 atoms, 9 bands, 76 irreducible k-points): 4 s on 4 vCPUs (AMD EPYC).", "Together these used 5.7 vCPU-hours."]}}